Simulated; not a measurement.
{"formula": "Fe5Co24", "space_group": "I-43m", "property": "magnetocrystalline anisotropy and orbital moments", "method": {"name": "r²SCAN with spin–orbit coupling, by second variation with a local stand-in for r²SCAN's exchange–correlation kernel in the spins' response", "program": "dft", "known_error": "We haven't tested its orbital moments against measurements."}, "notes": ["Orbital moments are means over a site's atoms, within atomic spheres, in second variation, and positive where parallel to the atom's spin.", "The finest k-mesh has 125 points, with 176 empty bands and a smearing of 0.1 eV.", "An element's sites are numbered as they come in the structure.", "The remaining notes are on the crystal's structure and ground state.", "r²SCAN puts the magnetic metals Cr, Fe and Co too low in energy beside many of their compounds, so one that has been made can seem unstable, most of all where that element is among its competing phases.", "r²SCAN can give a metal moments that are too large, or that the real one lacks, and can choose the wrong order."], "values": {"anisotropy_constant_MJ_per_m3": null, "spin_magnetisation_T": 2.1, "orbital_moments_μB": {"spins along a": {"Fe1": 0.076, "Fe2": 0.06, "Co1": 0.078, "Co2": 0.074}}}, "structure": {"cell": {"a": 8.614}, "sites": [["Fe", "2a", 0, 0, 0], ["Fe", "8c", 0.1833, 0.1833, 0.1833], ["Co", "24g", 0.0912, 0.0912, 0.7171], ["Co", "24g", 0.1419, 0.1419, 0.4592]], "relaxed_in": "r²SCAN", "starting_structure": "a calculated one from the Alexandria database"}, "ground_state": {"method": "r²SCAN", "program": "dft", "energy_above_hull_meV_per_atom": 61, "magnetic_order": "ferromagnetic"}, "notes_on_the_results": {"notes": ["Spin–orbit coupling is added to the collinear state by second variation. In r²SCAN the spin moments within atomic spheres are Fe1 3.12, Fe2 3.02, Co1 1.93, Co2 1.94 μB.", "The crystal and its order are cubic, so to second order in the coupling no direction is favoured. The fourth-order constant that is left isn't calculated. In a metal it is usually some hundredths of a MJ/m³, but can be much more where an atom has a large orbital moment."]}, "run_times": {"this_property": ["r²SCAN single point with force-theorem magnetic anisotropy (29 atoms, 5×5×5 k-mesh, spin-polarised): 2.1 min on 16 vCPUs (AMD EPYC)."]}}